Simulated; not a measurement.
{"material": "NiGa on ZnSe(110)", "family": "semiconductors under one contact", "design": {"semiconductor": "ZnSe", "face": "(110)", "contact": "NiGa"}, "name": "NiGa on ZnSe(110)", "semiconductor": "ZnSe", "semiconductor_face": "(110)", "contact": "NiGa", "contact_structure": "CsCl type", "contact_space_group": "Pm-3m", "spin": "none, so any magnetic order is left out", "terminating_element": null, "segregated_element": null, "method": "Periodic cells of alternating semiconductor and contact, each with two interfaces and its own orientation of the contact, which takes the strain. The learned potential PET-MAD chose each cell's endings and arrangement. Our DFT code then relaxed all but the semiconductor's middle in r²SCAN (PAW, 480 eV). A barrier joins r²SCAN's Fermi level to the bulk's HSE06 band edges through the electrostatic potential in that middle, with spin–orbit coupling in the valence edge. It and the interface energy are means of the cell's two interfaces. The interface energy is against the bulk semiconductor and the strained contact, whose strain energy is the learned potential's, at the chemical potentials given, which are in the middle of any range that is left free, and against the pure element for any added atoms. That with no reservoir has each cell at the potentials that favour it least, of those that the two crystals allow. A relaxation has settled once its forces are under 0.12 eV/Å and the next step promises under 0.03 eV, or once they are under 0.35 eV/Å and two steps have gained under 0.03 eV.", "check_against_measurements": {"summary": "The calculated electron barriers were compared with 84 published values, for cleanly laid metals and a few silicides on 16 semiconductors, and their difference between two semiconductors under one contact was 0.42 eV off (root mean square), or 0.38 eV without two partly finished cases. Diamond, SiC, GaN and ZnO were then set aside, as their barriers had been 0.6 to 1.2 eV off in separate checks of changing the contact, and on the other eleven it was 0.30 eV off, against 0.58 eV for predicting none, with barriers that were 0.16 eV too low on average, and nearly 0.4 eV on ZnS, ZnTe and CdTe. The difference between two contacts on one III–V crystal was worse than predicting none, and so was that between two nitrides or other such compounds on Si or Ge. On Ge, counting a later comparison, six of the seven contacts that were calculated under 0.35 eV measure 0.49 to 0.60. The ordered alloys, InAs, GaSb, AlSb, AlP, BP, BAs, BeTe, CdSe, the polar faces of CdS, compound contacts on any of these but Si and Ge, hole barriers, interface energies and the effect of changing the face are unchecked.", "properties": {"electron barrier": {"bar": "missed, with an error in a change of 0.42 eV, against a bar of 0.40 and 1.50 for predicting no change, once two partly finished cases are counted", "least_change_taken_as_resolved": "0.45 eV"}}, "failed": {"a barrier's change between two contacts on one III–V crystal": "an error in a change of 0.22 eV, against a bar of 0.40 and 0.17 for predicting no change", "a barrier's change between two nitrides or other such compounds on Si or Ge": "an error in a change of 0.36 eV, against a bar of 0.40 and 0.26 for predicting no change"}}, "notes": ["every interface is clean and at 0 K; the search lets the outer 3 to 4 Å of each crystal mix, which for a reactive metal can take up most or all of the contact, as that may be only 11 Å thick", "the search is short and can miss the lowest arrangement, and the barriers have no image lowering or band bending", "the k-mesh is shifted to leave out the zone's centre, so states at a band's very edge aren't sampled; a negative barrier means that the Fermi level lies in the band, and its size is rough", "VASP supplied the band edges' small steps from the k-mesh to the true extrema, and the spin–orbit shift"], "caution": "Some of these results are doubtful; see the notes after them.", "electron_barrier_eV": 1.18, "hole_barrier_eV": 1.11, "hse06_band_gap_eV": 2.29, "interface_energy_J_per_m2": 1.1, "interface_energy_with_no_reservoir_J_per_m2": 1.61, "values_are": "means over the cells", "cells_without_a_result": 0, "barrier_standard_error_eV": 0.12, "barrier_standard_error_is": "from these cells' scatter", "chemical_potentials_against_the_elements_eV": {"Zn": -0.85, "Se": -0.85, "Ni": -0.36, "Ga": -0.36}, "cells": [{"contact_face": "(110)", "contact_strains_percent": [-1.6, -1.6], "area_angstrom2": 45.4, "formula": "Ga28Ni26Se26Zn22", "electron_barrier_eV": 1.41, "hole_barrier_eV": 0.89, "interface_energy_J_per_m2": 1.01, "k_mesh": [4, 4, 1], "largest_force_eV_per_angstrom": 0.067, "relaxation_settled": true, "thickest_mixed_layer_angstrom": 0.0, "contact_atoms": 54, "contact_atoms_over_3.6_angstrom_from_the_semiconductors": 40, "structure_from_the_learned_potential": {"lattice_angstrom": [[4.007, 5.667, 0.0], [-4.007, 5.667, 0.0], [-0.078, 0.055, 39.282]], "species": ["Ga", "Ga", "Ga", "Ga", "Ni", "Ni", "Ni", "Ni", "Ni", "Ni", "Ni", "Ni", "Ga", "Ga", "Ga", "Ga", "Se", "Se", "Se", "Se", "Zn", "Zn", "Zn", "Zn", "Se", "Se", "Se", "Se", "Zn", "Zn", "Se", "Se", "Zn", "Zn", "Se", "Se", "Zn", "Zn", "Se", "Se", "Zn", "Zn", "Se", "Se", "Zn", "Zn", "Se", "Se", "Zn", "Zn", "Se", "Se", "Zn", "Zn", "Se", "Se", "Zn", "Zn", "Zn", "Zn", "Se", "Se", "Se", "Se", "Ga", "Ga", "Ga", "Ga", "Ni", "Ni", "Ni", "Ni", "Ni", "Ni", "Ga", "Ga", "Ga", "Ga", "Ni", "Ga", "Ni", "Ga", "Ni", "Ga", "Ni", "Ga", "Ni", "Ga", "Ni", "Ga", "Ni", "Ga", "Ni", "Ga", "Ni", "Ga", "Ni", "Ga", "Ni", "Ga", "Ni", "Ga"], "cartesian_positions_angstrom": [[0.079, 7.091, -15.638], [0.079, 1.426, -15.639], [0.072, 9.929, -15.638], [0.072, 4.261, -15.639], [-1.926, 5.656, -15.573], [2.082, 5.656, -15.57], [2.084, 8.538, -15.552], [-1.921, 8.538, -15.548], [0.132, 8.424, -13.66], [0.131, 2.755, -13.661], [0.116, 5.757, -13.643], [0.116, 11.422, -13.643], [-1.95, 4.278, -13.483], [2.055, 4.278, -13.48], [-1.896, 7.098, -13.296], [2.112, 7.099, -13.296], [-0.145, 4.236, -11.798], [-0.147, 9.903, -11.797], [-2.007, 7.145, -10.152], [2.0, 7.146, -10.151], [-0.003, 11.538, -9.746], [-0.003, 5.872, -9.745], [-2.003, 8.459, -8.083], [2.004, 8.459, -8.082], [0.0, 9.888, -7.979], [0.0, 4.221, -7.979], [-2.004, 7.084, -6.011], [2.004, 7.084, -6.011], [0.0, 0.0, -6.011], [0.0, 5.667, -6.011], [0.0, 9.918, -4.007], [0.0, 4.25, -4.007], [-2.004, 8.501, -4.007], [-2.004, 2.834, -4.007], [-2.004, 7.084, -2.004], [2.004, 7.084, -2.004], [0.0, 0.0, -2.004], [0.0, 5.667, -2.004], [0.0, 9.918, 0.0], [0.0, 4.25, 0.0], [-2.004, 8.501, 0.0], [-2.004, 2.834, 0.0], [-2.004, 7.084, 2.004], [2.004, 7.084, 2.004], [0.0, 0.0, 2.004], [0.0, 5.667, 2.004], [0.0, 9.918, 4.007], [0.0, 4.25, 4.007], [2.004, 2.834, 4.007], [-2.004, 2.834, 4.007], [-2.004, 7.084, 6.011], [2.004, 7.084, 6.011], [0.0, 0.0, 6.011], [0.0, 5.667, 6.011], [-0.0, 9.891, 7.964], [-0.001, 4.23, 8.003], [-2.004, 8.467, 8.073], [2.004, 8.466, 8.074], [0.0, 0.23, 9.707], [0.001, 5.768, 9.907], [-1.993, 7.138, 10.137], [1.994, 7.136, 10.139], [0.034, 9.907, 11.689], [0.0, 4.108, 11.837], [-2.062, 7.174, 13.218], [1.993, 7.159, 13.227], [-1.932, 4.357, 13.328], [1.91, 4.354, 13.348], [-0.029, 11.433, 13.504], [-0.038, 8.488, 13.546], [1.966, 8.6, 15.355], [-2.045, 5.696, 15.385], [-2.0, 8.593, 15.382], [2.014, 5.697, 15.408], [-0.018, 1.553, 15.374], [-0.016, 7.065, 15.401], [-0.014, 4.313, 15.457], [-0.015, 9.977, 15.515], [-0.008, 2.889, 17.505], [-2.013, 7.146, 17.446], [-0.008, 5.735, 17.513], [1.994, 4.311, 17.513], [-0.01, 8.547, 17.528], [1.994, 7.153, 17.446], [-0.011, 11.417, 17.516], [-2.014, 4.311, 17.502], [1.99, 8.554, 19.561], [-0.007, 1.487, 19.554], [-2.016, 5.742, 19.561], [-0.007, 4.313, 19.545], [-2.004, 8.552, 19.568], [-0.007, 7.14, 19.559], [2.002, 5.744, 19.567], [-0.007, 9.984, 19.556], [-0.01, 8.565, 21.603], [1.996, 7.152, 21.656], [-0.009, 11.403, 21.601], [-2.014, 4.314, 21.618], [-0.01, 2.902, 21.594], [-2.011, 7.151, 21.656], [-0.008, 5.729, 21.597], [1.996, 4.314, 21.622]]}, "structure_relaxed_in_r2scan": {"lattice_angstrom": [[4.007, 5.667, 0.0], [-4.007, 5.667, 0.0], [-0.09, 0.058, 39.312]], "species": ["Ga", "Ga", "Ga", "Ga", "Ni", "Ni", "Ni", "Ni", "Ni", "Ni", "Ni", "Ni", "Ga", "Ga", "Ga", "Ga", "Se", "Se", "Se", "Se", "Zn", "Zn", "Zn", "Zn", "Se", "Se", "Se", "Se", "Zn", "Zn", "Se", "Se", "Zn", "Zn", "Se", "Se", "Zn", "Zn", "Se", "Se", "Zn", "Zn", "Se", "Se", "Zn", "Zn", "Se", "Se", "Zn", "Zn", "Se", "Se", "Zn", "Zn", "Se", "Se", "Zn", "Zn", "Zn", "Zn", "Se", "Se", "Se", "Se", "Ga", "Ga", "Ga", "Ga", "Ni", "Ni", "Ni", "Ni", "Ni", "Ni", "Ga", "Ga", "Ga", "Ga", "Ni", "Ga", "Ni", "Ga", "Ni", "Ga", "Ni", "Ga", "Ni", "Ga", "Ni", "Ga", "Ni", "Ga", "Ni", "Ga", "Ni", "Ga", "Ni", "Ga", "Ni", "Ga", "Ni", "Ga"], "cartesian_positions_angstrom": [[0.079, 7.087, -15.631], [0.08, 1.42, -15.636], [0.07, 9.925, -15.644], [0.071, 4.255, -15.656], [-1.925, 5.658, -15.572], [2.075, 5.662, -15.576], [2.085, 8.524, -15.552], [-1.926, 8.521, -15.559], [0.139, 8.438, -13.667], [0.136, 2.798, -13.676], [0.118, 5.7, -13.656], [0.122, 11.398, -13.658], [-1.954, 4.276, -13.459], [2.064, 4.276, -13.473], [-1.892, 7.094, -13.308], [2.116, 7.092, -13.306], [-0.176, 4.214, -11.755], [-0.163, 9.891, -11.782], [-2.011, 7.154, -10.135], [1.997, 7.15, -10.136], [-0.005, 11.556, -9.726], [-0.007, 5.878, -9.741], [-2.004, 8.467, -8.068], [2.007, 8.465, -8.07], [0.001, 9.889, -7.979], [0.0, 4.224, -7.976], [-2.004, 7.084, -6.011], [2.004, 7.084, -6.011], [0.0, 0.0, -6.011], [0.0, 5.667, -6.011], [0.0, 9.918, -4.007], [0.0, 4.25, -4.007], [-2.004, 8.501, -4.007], [-2.004, 2.834, -4.007], [-2.004, 7.084, -2.004], [2.004, 7.084, -2.004], [0.0, 0.0, -2.004], [0.0, 5.667, -2.004], [0.0, 9.918, 0.0], [0.0, 4.25, 0.0], [-2.004, 8.501, 0.0], [-2.004, 2.834, 0.0], [-2.004, 7.084, 2.004], [2.004, 7.084, 2.004], [0.0, 0.0, 2.004], [0.0, 5.667, 2.004], [0.0, 9.918, 4.007], [0.0, 4.25, 4.007], [2.004, 2.834, 4.007], [-2.004, 2.834, 4.007], [-2.004, 7.084, 6.011], [2.004, 7.084, 6.011], [0.0, 0.0, 6.011], [0.0, 5.667, 6.011], [0.001, 9.897, 7.962], [-0.0, 4.234, 7.998], [-2.003, 8.477, 8.065], [2.004, 8.473, 8.068], [0.004, 0.24, 9.71], [0.003, 5.78, 9.89], [-1.987, 7.148, 10.134], [1.996, 7.14, 10.135], [0.116, 9.859, 11.611], [0.02, 4.101, 11.802], [-2.046, 7.156, 13.231], [1.98, 7.142, 13.243], [-1.914, 4.348, 13.283], [1.902, 4.345, 13.329], [-0.037, 11.348, 13.491], [-0.055, 8.536, 13.537], [1.97, 8.596, 15.33], [-2.046, 5.696, 15.364], [-2.003, 8.583, 15.374], [2.015, 5.702, 15.402], [-0.019, 1.541, 15.35], [-0.016, 7.069, 15.39], [-0.013, 4.313, 15.456], [-0.015, 9.972, 15.525], [-0.005, 2.878, 17.498], [-2.012, 7.141, 17.436], [-0.008, 5.74, 17.52], [1.991, 4.309, 17.514], [-0.01, 8.554, 17.519], [1.994, 7.154, 17.435], [-0.011, 11.409, 17.506], [-2.006, 4.308, 17.5], [1.996, 8.552, 19.569], [-0.004, 1.485, 19.556], [-2.007, 5.739, 19.562], [-0.004, 4.31, 19.556], [-2.002, 8.55, 19.575], [-0.004, 7.14, 19.565], [2.002, 5.742, 19.568], [-0.004, 9.983, 19.556], [-0.015, 8.573, 21.606], [1.992, 7.151, 21.672], [-0.012, 11.392, 21.6], [-2.014, 4.314, 21.633], [-0.012, 2.891, 21.62], [-2.015, 7.146, 21.672], [-0.009, 5.733, 21.628], [1.99, 4.314, 21.635]]}}, {"contact_face": "(110)", "contact_strains_percent": [-1.6, -1.6], "area_angstrom2": 68.1, "formula": "Ga43Ni41Se42Zn38", "electron_barrier_eV": 1.17, "hole_barrier_eV": 1.12, "interface_energy_J_per_m2": 1.1, "rough_electron_barriers_at_the_semiconductors_upper_and_lower_faces_from_the_field_in_its_middle_eV": [0.96, 1.38], "k_mesh": [4, 4, 1], "largest_force_eV_per_angstrom": 0.074, "relaxation_settled": true, "thickest_mixed_layer_angstrom": 0.1, "contact_atoms": 84, "contact_atoms_over_3.6_angstrom_from_the_semiconductors": 63, "structure_from_the_learned_potential": {"lattice_angstrom": [[4.007, 5.667, 0.0], [-8.015, 5.667, 0.0], [-4.083, -1.284, 42.464]], "species": ["Ga", "Ga", "Ga", "Ga", "Ga", "Ga", "Ni", "Ni", "Ni", "Ni", "Ni", "Ni", "Ni", "Ni", "Ni", "Ni", "Ga", "Ni", "Ni", "Ga", "Ga", "Ga", "Ga", "Ga", "Se", "Zn", "Se", "Se", "Se", "Se", "Se", "Zn", "Zn", "Zn", "Zn", "Zn", "Zn", "Se", "Se", "Se", "Se", "Se", "Se", "Zn", "Zn", "Zn", "Se", "Se", "Se", "Zn", "Zn", "Zn", "Se", "Se", "Se", "Zn", "Zn", "Zn", "Se", "Se", "Se", "Zn", "Zn", "Zn", "Se", "Se", "Se", "Zn", "Zn", "Zn", "Se", "Se", "Se", "Zn", "Zn", "Zn", "Se", "Se", "Se", "Zn", "Zn", "Zn", "Se", "Se", "Se", "Zn", "Zn", "Zn", "Zn", "Zn", "Se", "Zn", "Se", "Se", "Zn", "Se", "Zn", "Se", "Zn", "Se", "Se", "Se", "Ga", "Zn", "Se", "Ga", "Ga", "Ga", "Ga", "Ga", "Ni", "Ni", "Ga", "Ni", "Ni", "Ni", "Ni", "Ni", "Ni", "Ni", "Ni", "Ni", "Ga", "Ga", "Ga", "Ga", "Ga", "Ga", "Ni", "Ga", "Ni", "Ga", "Ni", "Ga", "Ni", "Ga", "Ni", "Ga", "Ni", "Ga", "Ni", "Ga", "Ni", "Ga", "Ni", "Ga", "Ni", "Ga", "Ni", "Ga", "Ni", "Ga", "Ni", "Ga", "Ni", "Ga", "Ni", "Ga", "Ni", "Ga", "Ni", "Ga", "Ni", "Ga"], "cartesian_positions_angstrom": [[-0.122, 1.492, -16.104], [1.176, 6.201, -16.058], [-5.452, 8.099, -16.048], [-4.157, 4.308, -15.962], [-1.453, 5.276, -15.967], [-2.823, 9.014, -15.928], [-2.164, 2.934, -16.01], [0.516, 3.826, -16.005], [-4.763, 10.476, -15.995], [-6.145, 5.69, -15.913], [-0.78, 7.624, -15.885], [-3.514, 6.665, -15.877], [2.523, 6.72, -14.182], [1.209, 1.955, -14.142], [-2.738, 4.816, -14.031], [-1.513, 9.47, -13.984], [1.873, 4.36, -14.02], [-0.101, 5.779, -13.926], [-4.184, 8.527, -13.876], [-0.823, 3.292, -13.783], [-4.865, 6.223, -13.739], [-2.129, 7.13, -13.724], [0.576, 8.063, -13.718], [-3.55, 11.067, -13.714], [-4.066, 4.376, -12.106], [-5.884, 8.377, -11.925], [0.222, 4.497, -11.877], [-3.7, 9.662, -11.701], [2.0, 7.255, -10.18], [-1.986, 7.14, -10.168], [-6.037, 7.019, -9.949], [3.829, 5.756, -9.916], [-3.904, 5.776, -9.827], [0.033, 5.911, -9.784], [-2.015, 8.427, -8.106], [-1.982, 2.787, -8.079], [-6.013, 8.525, -7.99], [-4.006, 9.909, -8.005], [-4.011, 4.205, -7.998], [0.005, 4.252, -7.995], [-2.004, 7.084, -6.011], [-6.011, 7.084, -6.011], [-2.004, 1.417, -6.011], [-4.007, 5.667, -6.011], [-8.014, 5.667, -6.011], [0.0, 5.667, -6.011], [-4.007, 4.25, -4.007], [-4.007, 9.918, -4.007], [0.0, 4.25, -4.007], [-2.004, 8.501, -4.007], [-6.011, 8.501, -4.007], [-2.004, 2.834, -4.007], [-2.004, 7.084, -2.004], [-6.011, 7.084, -2.004], [-2.004, 1.417, -2.004], [-4.007, 5.667, -2.004], [-8.014, 5.667, -2.004], [0.0, 5.667, -2.004], [-4.007, 4.25, 0.0], [-4.007, 9.918, 0.0], [0.0, 4.25, 0.0], [-2.004, 8.501, 0.0], [-6.011, 8.501, 0.0], [-2.004, 2.834, 0.0], [-2.004, 7.084, 2.004], [-6.011, 7.084, 2.004], [-2.004, 1.417, 2.004], [-4.007, 5.667, 2.004], [-8.014, 5.667, 2.004], [0.0, 5.667, 2.004], [-4.007, 4.25, 4.007], [-4.007, 9.918, 4.007], [0.0, 4.25, 4.007], [-2.004, 8.501, 4.007], [-6.011, 8.501, 4.007], [-2.004, 2.834, 4.007], [-2.004, 7.084, 6.011], [-6.011, 7.084, 6.011], [-2.004, 1.417, 6.011], [-4.007, 5.667, 6.011], [-8.014, 5.667, 6.011], [0.0, 5.667, 6.011], [-4.004, 4.24, 8.013], [-4.015, 9.936, 8.031], [0.001, 4.244, 8.034], [-2.019, 8.52, 7.973], [-6.001, 8.495, 8.018], [-1.998, 2.816, 8.028], [-4.011, 5.713, 9.962], [0.002, 5.652, 10.045], [-1.997, 7.074, 9.948], [-4.01, 11.275, 10.104], [-6.022, 7.081, 10.035], [2.003, 7.069, 10.058], [-2.179, 8.596, 11.831], [-4.032, 4.192, 11.948], [-5.879, 8.617, 11.926], [0.02, 4.211, 12.064], [-1.995, 2.806, 12.051], [-4.004, 10.076, 12.193], [-2.041, 7.006, 13.694], [-5.878, 7.196, 14.034], [-4.058, 5.409, 14.059], [-0.036, 5.605, 14.059], [2.19, 7.047, 14.155], [-2.243, 3.089, 15.954], [-0.95, 7.848, 16.018], [3.127, 4.903, 16.061], [-6.3, 5.824, 16.133], [0.435, 3.928, 16.126], [-5.542, 8.25, 16.151], [1.015, 6.321, 16.192], [-3.55, 6.874, 16.301], [-4.2, 4.502, 16.229], [-1.52, 5.36, 16.286], [-2.924, 9.236, 16.393], [0.518, 8.248, 18.11], [1.8, 4.462, 18.178], [-2.161, 7.299, 18.235], [-4.99, 6.339, 18.26], [-0.916, 3.505, 18.25], [-3.568, 11.073, 18.337], [2.489, 6.824, 18.084], [1.062, 2.097, 18.103], [-0.186, 5.876, 18.248], [-2.908, 4.953, 18.279], [-1.52, 9.644, 18.294], [-4.258, 8.694, 18.29], [1.147, 6.35, 20.287], [-2.226, 3.037, 20.268], [-2.884, 9.158, 20.328], [-6.246, 5.864, 20.353], [-1.55, 5.41, 20.288], [-0.849, 7.766, 20.266], [-0.226, 1.626, 20.205], [0.463, 3.984, 20.265], [-5.585, 8.213, 20.298], [3.112, 4.915, 20.315], [-4.227, 4.463, 20.354], [-3.573, 6.813, 20.287], [1.794, 4.453, 22.367], [2.493, 6.82, 22.32], [-2.226, 7.273, 22.327], [-1.556, 9.627, 22.378], [-0.87, 3.518, 22.34], [-0.206, 5.874, 22.32], [-3.552, 11.038, 22.43], [1.108, 2.081, 22.342], [-4.911, 6.325, 22.408], [-4.236, 8.684, 22.37], [0.472, 8.231, 22.33], [-2.887, 4.923, 22.354], [-5.573, 8.219, 24.429], [3.123, 4.91, 24.469], [-1.552, 5.395, 24.367], [-0.885, 7.75, 24.391], [-0.19, 1.618, 24.416], [0.472, 3.984, 24.419], [-2.89, 9.152, 24.43], [-6.228, 5.853, 24.509], [-4.232, 4.432, 24.411], [-3.569, 6.803, 24.433], [1.144, 6.358, 24.335], [-2.202, 3.037, 24.408]]}, "structure_relaxed_in_r2scan": {"lattice_angstrom": [[4.007, 5.667, 0.0], [-8.015, 5.667, 0.0], [-4.069, -1.307, 42.475]], "species": ["Ga", "Ga", "Ga", "Ga", "Ga", "Ga", "Ni", "Ni", "Ni", "Ni", "Ni", "Ni", "Ni", "Ni", "Ni", "Ni", "Ga", "Ni", "Ni", "Ga", "Ga", "Ga", "Ga", "Ga", "Se", "Zn", "Se", "Se", "Se", "Se", "Se", "Zn", "Zn", "Zn", "Zn", "Zn", "Zn", "Se", "Se", "Se", "Se", "Se", "Se", "Zn", "Zn", "Zn", "Se", "Se", "Se", "Zn", "Zn", "Zn", "Se", "Se", "Se", "Zn", "Zn", "Zn", "Se", "Se", "Se", "Zn", "Zn", "Zn", "Se", "Se", "Se", "Zn", "Zn", "Zn", "Se", "Se", "Se", "Zn", "Zn", "Zn", "Se", "Se", "Se", "Zn", "Zn", "Zn", "Se", "Se", "Se", "Zn", "Zn", "Zn", "Zn", "Zn", "Se", "Zn", "Se", "Se", "Zn", "Se", "Zn", "Se", "Zn", "Se", "Se", "Se", "Ga", "Zn", "Se", "Ga", "Ga", "Ga", "Ga", "Ga", "Ni", "Ni", "Ga", "Ni", "Ni", "Ni", "Ni", "Ni", "Ni", "Ni", "Ni", "Ni", "Ga", "Ga", "Ga", "Ga", "Ga", "Ga", "Ni", "Ga", "Ni", "Ga", "Ni", "Ga", "Ni", "Ga", "Ni", "Ga", "Ni", "Ga", "Ni", "Ga", "Ni", "Ga", "Ni", "Ga", "Ni", "Ga", "Ni", "Ga", "Ni", "Ga", "Ni", "Ga", "Ni", "Ga", "Ni", "Ga", "Ni", "Ga", "Ni", "Ga", "Ni", "Ga"], "cartesian_positions_angstrom": [[-0.128, 1.491, -16.103], [1.151, 6.194, -16.061], [-5.457, 8.12, -16.036], [-4.16, 4.319, -15.978], [-1.463, 5.29, -15.999], [-2.826, 9.028, -15.95], [-2.16, 2.931, -16.039], [0.488, 3.811, -15.972], [-4.775, 10.488, -15.976], [-6.158, 5.705, -15.958], [-0.78, 7.638, -15.832], [-3.526, 6.686, -15.857], [2.525, 6.717, -14.194], [1.2, 1.958, -14.143], [-2.745, 4.83, -14.063], [-1.518, 9.484, -14.005], [1.868, 4.364, -13.998], [-0.115, 5.771, -13.953], [-4.166, 8.544, -13.886], [-0.849, 3.293, -13.794], [-4.878, 6.226, -13.757], [-2.132, 7.139, -13.727], [0.572, 8.072, -13.734], [-3.542, 11.068, -13.706], [-4.062, 4.398, -12.114], [-5.84, 8.342, -11.929], [0.246, 4.474, -11.895], [-3.682, 9.648, -11.697], [2.01, 7.253, -10.167], [-1.979, 7.13, -10.148], [-6.031, 7.019, -9.94], [3.837, 5.755, -9.912], [-3.906, 5.77, -9.82], [0.049, 5.915, -9.77], [-2.013, 8.432, -8.097], [-1.982, 2.785, -8.071], [-6.01, 8.527, -7.992], [-4.0, 9.906, -8.0], [-4.009, 4.201, -7.99], [0.006, 4.252, -7.994], [-2.004, 7.084, -6.011], [-6.011, 7.084, -6.011], [-2.004, 1.417, -6.011], [-4.007, 5.667, -6.011], [-8.014, 5.667, -6.011], [0.0, 5.667, -6.011], [-4.007, 4.25, -4.007], [-4.007, 9.918, -4.007], [0.0, 4.25, -4.007], [-2.004, 8.501, -4.007], [-6.011, 8.501, -4.007], [-2.004, 2.834, -4.007], [-2.004, 7.084, -2.004], [-6.011, 7.084, -2.004], [-2.004, 1.417, -2.004], [-4.007, 5.667, -2.004], [-8.014, 5.667, -2.004], [0.0, 5.667, -2.004], [-4.007, 4.25, 0.0], [-4.007, 9.918, 0.0], [0.0, 4.25, 0.0], [-2.004, 8.501, 0.0], [-6.011, 8.501, 0.0], [-2.004, 2.834, 0.0], [-2.004, 7.084, 2.004], [-6.011, 7.084, 2.004], [-2.004, 1.417, 2.004], [-4.007, 5.667, 2.004], [-8.014, 5.667, 2.004], [0.0, 5.667, 2.004], [-4.007, 4.25, 4.007], [-4.007, 9.918, 4.007], [0.0, 4.25, 4.007], [-2.004, 8.501, 4.007], [-6.011, 8.501, 4.007], [-2.004, 2.834, 4.007], [-2.004, 7.084, 6.011], [-6.011, 7.084, 6.011], [-2.004, 1.417, 6.011], [-4.007, 5.667, 6.011], [-8.014, 5.667, 6.011], [0.0, 5.667, 6.011], [-4.003, 4.245, 8.01], [-4.014, 9.939, 8.03], [0.002, 4.249, 8.034], [-2.018, 8.528, 7.968], [-6.002, 8.498, 8.015], [-1.998, 2.82, 8.028], [-4.005, 5.715, 9.966], [-0.001, 5.66, 10.048], [-1.996, 7.088, 9.939], [-4.012, 11.281, 10.102], [-6.019, 7.085, 10.029], [2.003, 7.076, 10.055], [-2.17, 8.619, 11.823], [-4.021, 4.206, 11.95], [-5.884, 8.627, 11.92], [0.023, 4.218, 12.062], [-1.997, 2.799, 12.063], [-4.007, 10.083, 12.184], [-2.022, 7.024, 13.664], [-5.893, 7.167, 14.024], [-4.043, 5.442, 14.058], [-0.038, 5.609, 14.071], [2.238, 7.085, 14.183], [-2.255, 3.083, 15.984], [-0.948, 7.835, 16.016], [3.129, 4.894, 16.062], [-6.3, 5.822, 16.14], [0.434, 3.915, 16.117], [-5.541, 8.236, 16.15], [1.033, 6.298, 16.181], [-3.539, 6.872, 16.306], [-4.203, 4.511, 16.232], [-1.511, 5.349, 16.321], [-2.91, 9.238, 16.395], [0.511, 8.261, 18.115], [1.803, 4.444, 18.135], [-2.143, 7.301, 18.228], [-5.002, 6.321, 18.253], [-0.929, 3.488, 18.214], [-3.58, 11.074, 18.326], [2.465, 6.805, 18.109], [1.057, 2.093, 18.089], [-0.174, 5.877, 18.256], [-2.91, 4.964, 18.285], [-1.519, 9.638, 18.292], [-4.257, 8.679, 18.288], [1.129, 6.352, 20.328], [-2.231, 3.031, 20.26], [-2.9, 9.182, 20.314], [-6.246, 5.869, 20.343], [-1.547, 5.395, 20.3], [-0.863, 7.762, 20.27], [-0.226, 1.629, 20.179], [0.472, 3.983, 20.243], [-5.582, 8.196, 20.302], [3.09, 4.916, 20.304], [-4.233, 4.462, 20.344], [-3.562, 6.817, 20.28], [1.797, 4.468, 22.384], [2.497, 6.825, 22.326], [-2.232, 7.27, 22.349], [-1.555, 9.626, 22.365], [-0.869, 3.518, 22.305], [-0.216, 5.871, 22.348], [-3.544, 11.033, 22.409], [1.101, 2.087, 22.344], [-4.919, 6.337, 22.408], [-4.239, 8.684, 22.366], [0.468, 8.226, 22.331], [-2.89, 4.922, 22.356], [-5.587, 8.247, 24.421], [3.147, 4.908, 24.471], [-1.58, 5.406, 24.406], [-0.87, 7.745, 24.398], [-0.19, 1.606, 24.422], [0.447, 3.978, 24.414], [-2.879, 9.138, 24.419], [-6.22, 5.855, 24.524], [-4.225, 4.425, 24.384], [-3.596, 6.803, 24.452], [1.163, 6.335, 24.354], [-2.199, 3.029, 24.417]]}}, {"contact_face": "(100)", "contact_strains_percent": [4.4, -1.6], "area_angstrom2": 68.1, "formula": "Ga40Ni33Se42Zn42", "electron_barrier_eV": 0.98, "hole_barrier_eV": 1.32, "interface_energy_J_per_m2": 1.2, "k_mesh": [6, 2, 1], "largest_force_eV_per_angstrom": 0.074, "relaxation_settled": true, "thickest_mixed_layer_angstrom": 0.0, "contact_atoms": 73, "contact_atoms_over_3.6_angstrom_from_the_semiconductors": 56, "structure_from_the_learned_potential": {"lattice_angstrom": [[0.0, 5.667, 0.0], [-12.022, 0.0, 0.0], [-3.433, 2.741, 42.168]], "species": ["Ga", "Ga", "Ga", "Ga", "Ga", "Ga", "Ga", "Ga", "Ni", "Ni", "Ni", "Ni", "Ni", "Ni", "Ni", "Ni", "Ga", "Ga", "Ga", "Ga", "Ga", "Ga", "Ga", "Ga", "Ni", "Zn", "Zn", "Zn", "Se", "Se", "Se", "Se", "Se", "Se", "Zn", "Zn", "Zn", "Zn", "Zn", "Zn", "Se", "Se", "Se", "Se", "Se", "Se", "Zn", "Zn", "Zn", "Se", "Se", "Se", "Zn", "Zn", "Zn", "Se", "Se", "Se", "Zn", "Zn", "Zn", "Se", "Se", "Se", "Zn", "Zn", "Zn", "Se", "Se", "Se", "Zn", "Zn", "Zn", "Se", "Se", "Se", "Zn", "Zn", "Zn", "Se", "Se", "Se", "Zn", "Zn", "Zn", "Se", "Se", "Se", "Zn", "Zn", "Zn", "Zn", "Zn", "Zn", "Se", "Se", "Se", "Se", "Se", "Se", "Zn", "Zn", "Zn", "Se", "Se", "Se", "Zn", "Zn", "Zn", "Ga", "Ga", "Ga", "Ga", "Ga", "Ga", "Ga", "Ga", "Ni", "Ni", "Ni", "Ni", "Ni", "Ni", "Ni", "Ni", "Ga", "Ga", "Ga", "Ga", "Ga", "Ga", "Ga", "Ga", "Ni", "Ni", "Ni", "Ni", "Ni", "Ni", "Ni", "Ni", "Ga", "Ga", "Ga", "Ga", "Ga", "Ga", "Ga", "Ga", "Ni", "Ni", "Ni", "Ni", "Ni", "Ni", "Ni", "Ni"], "cartesian_positions_angstrom": [[-2.466, 4.714, -17.362], [-5.57, 4.716, -17.369], [-8.53, 4.682, -17.361], [-11.516, 4.683, -17.356], [-5.6, 1.869, -17.31], [-2.436, 1.872, -17.302], [-11.466, 1.869, -17.305], [-8.582, 1.872, -17.309], [-4.023, 3.293, -16.074], [-4.016, 0.525, -16.009], [-10.022, 0.362, -15.928], [-0.916, 0.45, -15.899], [-7.125, 0.454, -15.898], [-7.095, 3.278, -15.889], [-0.933, 3.279, -15.887], [-10.027, 3.336, -15.866], [-5.531, 4.685, -14.674], [-2.506, 4.679, -14.667], [-11.444, 1.817, -14.422], [-5.566, 1.882, -14.43], [-2.471, 1.884, -14.431], [-8.614, 1.819, -14.412], [-8.498, 4.722, -14.425], [-11.556, 4.725, -14.425], [-4.02, 0.303, -13.449], [-10.022, 2.499, -12.253], [-2.105, 2.731, -12.089], [-5.92, 2.733, -12.088], [-11.982, 4.14, -12.031], [-8.064, 4.144, -12.03], [-4.013, 4.357, -11.823], [-10.02, 1.394, -10.057], [-1.98, 1.429, -10.012], [-6.038, 1.429, -10.011], [-12.007, 5.66, -10.06], [-8.031, 5.661, -10.059], [-4.008, 5.752, -9.846], [-10.019, 2.824, -8.03], [-1.975, 2.842, -8.001], [-6.041, 2.842, -8.0], [-12.01, 4.259, -8.044], [-8.029, 4.259, -8.043], [-4.008, 4.223, -7.969], [-2.004, 1.417, -6.011], [-10.018, 1.417, -6.011], [-6.011, 1.417, -6.011], [0.0, 0.0, -6.011], [-8.014, 0.0, -6.011], [-4.007, 0.0, -6.011], [0.0, 4.25, -4.007], [-8.014, 4.25, -4.007], [-4.007, 4.25, -4.007], [-10.018, 2.834, -4.007], [-6.011, 2.834, -4.007], [-2.004, 2.834, -4.007], [-10.018, 1.417, -2.004], [-6.011, 1.417, -2.004], [-2.004, 1.417, -2.004], [-8.014, 0.0, -2.004], [-4.007, 0.0, -2.004], [0.0, 0.0, -2.004], [-8.014, 4.25, 0.0], [-4.007, 4.25, 0.0], [0.0, 4.25, 0.0], [-6.011, 2.834, 0.0], [-2.004, 2.834, 0.0], [-10.018, 2.834, 0.0], [-6.011, 1.417, 2.004], [-2.004, 1.417, 2.004], [-10.018, 1.417, 2.004], [-4.007, 0.0, 2.004], [0.0, 0.0, 2.004], [-8.014, 0.0, 2.004], [-4.007, 4.25, 4.007], [0.0, 4.25, 4.007], [-8.014, 4.25, 4.007], [-2.004, 2.834, 4.007], [-10.018, 2.834, 4.007], [-6.011, 2.834, 4.007], [-2.004, 1.417, 6.011], [-10.018, 1.417, 6.011], [-6.011, 1.417, 6.011], [0.0, 0.0, 6.011], [-8.014, 0.0, 6.011], [-4.007, 0.0, 6.011], [-8.018, 4.245, 8.009], [-4.003, 4.246, 8.011], [0.0, 4.249, 8.018], [-6.009, 2.838, 8.008], [-1.999, 2.83, 8.013], [-10.021, 2.83, 8.013], [-8.017, 5.672, 9.994], [-4.003, 5.67, 10.0], [-12.022, 5.671, 10.01], [-6.011, 1.402, 10.013], [-1.999, 1.42, 10.037], [-10.024, 1.421, 10.037], [-7.986, 4.223, 11.982], [-4.033, 4.214, 11.986], [-0.0, 4.298, 12.046], [-10.012, 2.895, 11.998], [-2.006, 2.887, 12.005], [-6.009, 2.786, 12.023], [-6.007, 1.205, 13.959], [-2.082, 1.433, 13.988], [-9.958, 1.483, 14.008], [-8.108, 5.426, 14.087], [-12.017, 5.656, 14.114], [-3.94, 5.381, 14.114], [-8.924, 4.575, 16.268], [-2.987, 4.572, 16.278], [-11.953, 4.56, 16.289], [-5.952, 1.813, 16.337], [-2.862, 1.782, 16.38], [-9.039, 1.776, 16.392], [-5.932, 4.596, 16.454], [-11.946, 1.727, 16.574], [-7.47, 3.132, 17.752], [-1.458, 3.221, 17.781], [-4.434, 3.117, 17.775], [-7.436, 0.403, 17.789], [-10.43, 3.227, 17.8], [-4.462, 0.412, 17.792], [-1.502, 0.351, 17.858], [-10.39, 0.351, 17.872], [-8.886, 4.602, 19.187], [-3.0, 4.6, 19.171], [-11.955, 4.615, 19.168], [-5.953, 4.602, 19.199], [-5.96, 1.772, 19.233], [-8.936, 1.778, 19.251], [-2.945, 1.775, 19.238], [-11.951, 1.775, 19.246], [-7.436, 3.191, 20.656], [-4.466, 3.187, 20.624], [-1.449, 3.209, 20.595], [-10.438, 3.21, 20.614], [-7.437, 0.356, 20.668], [-4.464, 0.355, 20.637], [-1.454, 0.337, 20.609], [-10.434, 0.341, 20.628], [-8.95, 4.604, 22.037], [-5.937, 4.604, 22.045], [-2.941, 4.602, 22.006], [-11.967, 4.605, 21.999], [-8.954, 1.782, 22.043], [-5.94, 1.78, 22.057], [-2.938, 1.774, 22.004], [-11.961, 1.774, 21.989], [-7.451, 3.218, 23.472], [-4.4, 3.201, 23.425], [-1.436, 3.182, 23.394], [-10.502, 3.2, 23.407], [-7.452, 0.347, 23.426], [-4.411, 0.344, 23.425], [-1.438, 0.355, 23.386], [-10.488, 0.347, 23.406]]}, "structure_relaxed_in_r2scan": {"lattice_angstrom": [[0.0, 5.667, 0.0], [-12.022, 0.0, 0.0], [-3.425, 2.737, 42.13]], "species": ["Ga", "Ga", "Ga", "Ga", "Ga", "Ga", "Ga", "Ga", "Ni", "Ni", "Ni", "Ni", "Ni", "Ni", "Ni", "Ni", "Ga", "Ga", "Ga", "Ga", "Ga", "Ga", "Ga", "Ga", "Ni", "Zn", "Zn", "Zn", "Se", "Se", "Se", "Se", "Se", "Se", "Zn", "Zn", "Zn", "Zn", "Zn", "Zn", "Se", "Se", "Se", "Se", "Se", "Se", "Zn", "Zn", "Zn", "Se", "Se", "Se", "Zn", "Zn", "Zn", "Se", "Se", "Se", "Zn", "Zn", "Zn", "Se", "Se", "Se", "Zn", "Zn", "Zn", "Se", "Se", "Se", "Zn", "Zn", "Zn", "Se", "Se", "Se", "Zn", "Zn", "Zn", "Se", "Se", "Se", "Zn", "Zn", "Zn", "Se", "Se", "Se", "Zn", "Zn", "Zn", "Zn", "Zn", "Zn", "Se", "Se", "Se", "Se", "Se", "Se", "Zn", "Zn", "Zn", "Se", "Se", "Se", "Zn", "Zn", "Zn", "Ga", "Ga", "Ga", "Ga", "Ga", "Ga", "Ga", "Ga", "Ni", "Ni", "Ni", "Ni", "Ni", "Ni", "Ni", "Ni", "Ga", "Ga", "Ga", "Ga", "Ga", "Ga", "Ga", "Ga", "Ni", "Ni", "Ni", "Ni", "Ni", "Ni", "Ni", "Ni", "Ga", "Ga", "Ga", "Ga", "Ga", "Ga", "Ga", "Ga", "Ni", "Ni", "Ni", "Ni", "Ni", "Ni", "Ni", "Ni"], "cartesian_positions_angstrom": [[-2.458, 4.718, -17.348], [-5.594, 4.719, -17.351], [-8.503, 4.679, -17.36], [-11.544, 4.68, -17.349], [-5.618, 1.876, -17.3], [-2.426, 1.877, -17.291], [-11.473, 1.881, -17.298], [-8.583, 1.882, -17.305], [-4.025, 3.282, -16.084], [-4.025, 0.538, -16.022], [-10.02, 0.318, -15.981], [-0.915, 0.464, -15.878], [-7.125, 0.473, -15.871], [-7.109, 3.274, -15.859], [-0.927, 3.279, -15.853], [-10.025, 3.372, -15.862], [-5.511, 4.678, -14.661], [-2.531, 4.677, -14.664], [-11.404, 1.809, -14.457], [-5.552, 1.898, -14.434], [-2.485, 1.897, -14.435], [-8.658, 1.811, -14.444], [-8.497, 4.745, -14.434], [-11.558, 4.751, -14.431], [-4.017, 0.326, -13.45], [-10.008, 2.512, -12.239], [-2.157, 2.69, -12.101], [-5.861, 2.708, -12.098], [-11.99, 4.117, -12.046], [-8.039, 4.133, -12.043], [-4.004, 4.369, -11.813], [-10.018, 1.373, -10.058], [-1.968, 1.427, -9.998], [-6.042, 1.432, -10.0], [-12.007, 5.635, -10.074], [-8.025, 5.642, -10.069], [-4.006, 5.762, -9.846], [-10.018, 2.814, -8.045], [-1.972, 2.846, -8.006], [-6.04, 2.846, -8.006], [-12.006, 4.256, -8.032], [-8.029, 4.256, -8.031], [-4.007, 4.224, -7.961], [-2.004, 1.417, -6.011], [-10.018, 1.417, -6.011], [-6.011, 1.417, -6.011], [0.0, 0.0, -6.011], [-8.014, 0.0, -6.011], [-4.007, 0.0, -6.011], [0.0, 4.25, -4.007], [-8.014, 4.25, -4.007], [-4.007, 4.25, -4.007], [-10.018, 2.834, -4.007], [-6.011, 2.834, -4.007], [-2.004, 2.834, -4.007], [-10.018, 1.417, -2.004], [-6.011, 1.417, -2.004], [-2.004, 1.417, -2.004], [-8.014, 0.0, -2.004], [-4.007, 0.0, -2.004], [0.0, 0.0, -2.004], [-8.014, 4.25, 0.0], [-4.007, 4.25, 0.0], [0.0, 4.25, 0.0], [-6.011, 2.834, 0.0], [-2.004, 2.834, 0.0], [-10.018, 2.834, 0.0], [-6.011, 1.417, 2.004], [-2.004, 1.417, 2.004], [-10.018, 1.417, 2.004], [-4.007, 0.0, 2.004], [0.0, 0.0, 2.004], [-8.014, 0.0, 2.004], [-4.007, 4.25, 4.007], [0.0, 4.25, 4.007], [-8.014, 4.25, 4.007], [-2.004, 2.834, 4.007], [-10.018, 2.834, 4.007], [-6.011, 2.834, 4.007], [-2.004, 1.417, 6.011], [-10.018, 1.417, 6.011], [-6.011, 1.417, 6.011], [0.0, 0.0, 6.011], [-8.014, 0.0, 6.011], [-4.007, 0.0, 6.011], [-8.019, 4.247, 8.009], [-4.003, 4.248, 8.008], [0.0, 4.248, 8.014], [-6.01, 2.839, 8.013], [-2.001, 2.828, 8.017], [-10.02, 2.828, 8.017], [-8.013, 5.671, 10.006], [-4.008, 5.671, 10.008], [-12.022, 5.674, 10.012], [-6.012, 1.405, 10.006], [-2.001, 1.418, 10.025], [-10.02, 1.42, 10.027], [-7.975, 4.21, 11.979], [-4.042, 4.196, 11.97], [-0.002, 4.305, 12.037], [-10.016, 2.906, 11.989], [-2.003, 2.89, 11.998], [-6.009, 2.748, 12.056], [-6.001, 1.156, 13.979], [-2.069, 1.453, 13.978], [-9.962, 1.504, 13.991], [-8.174, 5.424, 14.075], [-12.011, 5.649, 14.121], [-3.863, 5.372, 14.087], [-8.922, 4.584, 16.278], [-3.025, 4.575, 16.281], [-11.938, 4.591, 16.31], [-5.942, 1.822, 16.346], [-2.827, 1.788, 16.391], [-9.096, 1.781, 16.404], [-5.927, 4.564, 16.532], [-11.944, 1.736, 16.668], [-7.509, 3.098, 17.719], [-1.473, 3.264, 17.771], [-4.399, 3.079, 17.782], [-7.427, 0.425, 17.781], [-10.422, 3.269, 17.812], [-4.475, 0.436, 17.807], [-1.529, 0.339, 17.866], [-10.368, 0.343, 17.915], [-8.852, 4.6, 19.194], [-3.017, 4.604, 19.182], [-11.968, 4.62, 19.179], [-5.965, 4.596, 19.215], [-5.979, 1.793, 19.23], [-8.926, 1.786, 19.261], [-2.933, 1.778, 19.249], [-11.96, 1.782, 19.275], [-7.435, 3.193, 20.674], [-4.465, 3.182, 20.6], [-1.459, 3.211, 20.592], [-10.429, 3.215, 20.587], [-7.426, 0.361, 20.667], [-4.478, 0.372, 20.614], [-1.463, 0.341, 20.597], [-10.417, 0.337, 20.607], [-8.938, 4.603, 22.028], [-5.932, 4.602, 22.047], [-2.946, 4.605, 21.992], [-11.974, 4.606, 21.978], [-8.955, 1.786, 22.033], [-5.939, 1.786, 22.044], [-2.94, 1.779, 21.998], [-11.956, 1.779, 21.979], [-7.451, 3.21, 23.482], [-4.394, 3.202, 23.418], [-1.431, 3.179, 23.398], [-10.497, 3.21, 23.391], [-7.448, 0.351, 23.429], [-4.408, 0.348, 23.406], [-1.437, 0.367, 23.376], [-10.482, 0.34, 23.37]]}}], "notes_on_the_results": {"notes": ["in cells 1 and 2 the two interfaces together are rich in the semiconductor's anions, as the search could choose among a face's endings and add atoms; a real contact with fewer to draw on could have another barrier", "the search could add or remove atoms at the chemical potentials given, as if from a reservoir, and the interface energy includes what that gained; had the two crystals been their only source, with pure elements left over, the same cells would give 1.61 J/m², or less if those elements reacted in turn", "the calculated gap is 0.2 to 0.4 eV narrower than the measured one"]}, "run_times": ["structure search with the learned potential PET-MAD, 3 runs (102 to 164 atoms): 340 to 647 s each on 16 vCPUs (AMD EPYC, Intel Xeon).", "r²SCAN relaxation in our DFT code, 3 runs (102 to 164 atoms): 97 to 347 s each on 16 vCPUs (AMD EPYC, Intel Xeon).", "r²SCAN single point in our DFT code (102 atoms): 415 s on 16 vCPUs (AMD EPYC).", "r²SCAN single point in our DFT code, 2 runs (157 to 164 atoms): 174 to 243 s each on 60 vCPUs (AMD EPYC)."]}